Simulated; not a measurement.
{"formula": "NaAl(SeO4)2", "space_group": "C2/m", "property": "band gap", "method": {"name": "HSE06, without phonons or spin–orbit coupling, but for the values that name the coupling", "program": "dft", "known_error": "In our tests on crystals other than halides to which it gave 4 to 6 eV, HSE06 missed 14 measured band gaps by 0.4 eV on average, nearly always too narrow, and 28 edges of absorption by as much, either way."}, "notes": ["Coordinates of k are in the reciprocal axes of the conventional cell."], "structure": {"cell": {"a": 8.071, "b": 5.309, "c": 7.074, "beta": 92.5}, "sites": [["Na", "2a", 0, 0, 0], ["Al", "2c", 0, 0, 0.5], ["Se", "4i", 0.3639, 0, 0.7181], ["O", "4i", 0.2288, 0, 0.5375], ["O", "4i", 0.2912, 0, 0.9256], ["O", "8j", 0.0164, 0.2477, 0.3039]], "relaxed_in": "r²SCAN", "starting_structure": "a calculated one, made by putting other elements into a structure from the Materials Project or the Crystallography Open Database and relaxing it with the learned potential PET-OMat"}, "values": {"band_gap_eV": 5.34, "gap_type": "indirect", "valence_top_at": "zone-boundary point k = (1, 0, 0)", "conduction_bottom_at": "Γ", "least_direct_gap_eV": 5.6, "least_direct_gap_at": "Γ", "band_gap_with_spin_orbit_eV": 5.35}, "ground_state": {"method": "r²SCAN", "program": "dft", "energy_above_hull_meV_per_atom": 0, "band_gap_eV": 4.02, "magnetic_order": "none"}, "notes_on_the_results": {"notes": ["The gap with spin–orbit coupling is HSE06's, plus the 0.01 eV that the coupling adds to the gap in r²SCAN on this structure."]}, "run_times": {"this_property": ["HSE06 single point with band energies (12 atoms, 48 k-points, bands at 5 k-points): 23 s on 16 vCPUs (Intel Xeon).", "r²SCAN+SOC single point with band energies (12 atoms, 60 k-points, with a search for the band edges over many further k-points): 23 s on 16 vCPUs (Intel Xeon).", "Together these used 12 vCPU-minutes.", "Of these, the runs added for a study of the band edges with spin–orbit coupling (methods run: r²SCAN+SOC) used 6.1 vCPU-minutes.", "A calculation may also rest on runs that weren't added for it."]}}